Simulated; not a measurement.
{"formula": "TbErSe2Br2", "space_group": "Pmm2", "property": "relaxed structure and formation energy", "method": {"name": "r²SCAN+rVV10", "program": "our DFT code", "known_error": "On layered crystals in our tests, it missed measured formation enthalpies by 0.08 eV per atom and volumes by 1.9% on average. Its competing phases and elements may have used any of our builds. Put on one zero, their energies agreed within 0.13 meV per atom in nine of ten, but about one magnetic run in fifty ended in another state."}, "notes": ["The hull is built from a list of measured and predicted phases of these elements, in the same method. Most of those were relaxed by a learned potential and then loosely by DFT, which in a few left the potential's cell as it was.", "A label such as Se1 counts that element's sites, in the structure's order.", "Our list of phases has no other structure of this formula, so none was compared.", "Tb and Er are calculated as trivalent, with their 4f electrons held in the core, so those moments and levels are left out. Their PAW files are pslibrary's, regenerated with an added f projector that was set by agreement with VASP.", "Holding 4f in the core leaves false steps in formation energy from one lanthanide to the next. The energy above the hull mostly cancels these steps. A frozen 4f shell overstates the lanthanides' contraction. In our r²SCAN tests against measured cells, insulators' volumes were typically 2% too large with Pr or Nd and 1 to 2% too small with Dy to Tm, against 0.5% too large with Y, La or Lu.", "The gap in r²SCAN+rVV10 is usually too narrow, but the 4f levels that are left out, above all Pr's and Tb's, can really lie inside a wide gap, and make the real one narrower still."], "values": {"formation_energy_eV_per_atom": -2.168, "energy_above_hull_meV_per_atom": 6, "band_gap_eV": 2.65, "gap_is_direct": true, "least_direct_gap_eV": 2.65, "density_g_per_cm3": 5.89, "volume_Å3_per_atom": 30.24, "magnetic_order_without_4f_moments": "none", "dimensions_of_bonding": 2, "is_polar": true, "nearest_neighbours_Å": {"Er–Br": 2.78, "Tb–Br": 2.81, "Er–Se": 2.82, "Tb–Se": 2.82}, "neighbours": {"Tb": "2 Br at 2.81 Å and 4 Se (2 at 2.82 and 2 at 2.87 Å) [TbBr₂Se₄ octahedron, angles 85 to 95°]", "Er": "2 Br at 2.78 Å and 4 Se (2 at 2.82 and 2 at 2.83 Å) [ErBr₂Se₄ octahedron, angles 86 to 95°]", "Se1": "2 Tb at 2.82 Å and 2 Er at 2.83 Å", "Se2": "2 Er at 2.82 Å and 2 Tb at 2.87 Å", "Br1": "2 Er at 2.78 Å (95° apart)", "Br2": "2 Tb at 2.81 Å (93° apart)"}, "lowest_mixture_of_other_formulas": [{"formula": "ErSeBr", "space_group": "Pmmn", "share_of_atoms": 0.5, "formation_energy_eV_per_atom": -2.165, "structure_is_by_analogy": true}, {"formula": "Tb2Se3", "space_group": "Pnma", "share_of_atoms": 0.278, "formation_energy_eV_per_atom": -2.213, "structure_is_from": "the Materials Project"}, {"formula": "TbBr3", "space_group": "Cmcm", "share_of_atoms": 0.222, "formation_energy_eV_per_atom": -2.144, "structure_is_by_analogy": true}], "energy_above_that_mixture_meV_per_atom": 6}, "structure": {"cell": {"a": 4.084, "b": 5.602, "c": 7.931}, "sites": [["Tb", "1a", 0, 0, 0], ["Er", "1d", 0.5, 0.5, 0.2892], ["Se", "1b", 0, 0.5, 0.0418], ["Se", "1c", 0.5, 0, 0.2537], ["Br", "1b", 0, 0.5, 0.5271], ["Br", "1c", 0.5, 0, 0.7563]], "relaxed_in": "r²SCAN+rVV10", "before_relaxation": {"source": "a calculated one from the Open Quantum Materials Database", "space_group": "Pmm2", "cell": {"a": 4.092, "b": 5.615, "c": 8.549}, "sites": [["Tb", "1a", 0, 0, 0], ["Er", "1d", 0.5, 0.5, 0.2741], ["Se", "1b", 0, 0.5, 0.0418], ["Se", "1c", 0.5, 0, 0.2379], ["Br", "1b", 0, 0.5, 0.4972], ["Br", "1c", 0.5, 0, 0.7713]]}}, "notes_on_the_results": {"notes": ["DFT reaches this structure both by itself and after a learned potential has taken the relaxation's first steps. No distortion of lower symmetry was looked for, except any that an order of spins or orbitals brings, so the crystal may be unstable against one.", "Through its 4 Se and 2 Br, Tb shares edges with 2 Tb and 4 Er, and corners with 2 Tb (Tb–Se–Tb 166°). Through its 4 Se and 2 Br, Er shares edges with 4 Tb and 2 Er, and corners with 2 Er (Er–Se–Er 169°).", "The strongest bonds, judged by their lengths, form layers, and the shortest contact between those is Br–Br at 3.91 Å.", "The formation energy is relative to hcp Tb (taken without spin, though weak 5d moments would lower that metal by about 20 meV per atom in r²SCAN with 4f frozen), hcp Er (taken without spin, though weak 5d moments would lower that metal by about 20 meV per atom in r²SCAN with 4f frozen), trigonal Se and solid Br₂.", "No moments survive from a start with parallel spins.", "The band gap is direct, at Γ."]}, "run_times": {"relaxation_and_ground_state": ["The learned potential PET-OMat, first guess at the structure, which DFT may not use (6 atoms): 10 s on 4 vCPUs (AMD EPYC).", "Our DFT code, r²SCAN+rVV10 single point, 2 runs (6 atoms, 48 k-points, spin-polarised): 15 to 30 s each on 4 vCPUs (Intel Xeon).", "Our DFT code, r²SCAN+rVV10 relaxation, 4 runs (6 atoms): from 12 s (36 k-points, 4 steps) to 25 s (48 k-points, 8 steps) on 4 vCPUs (Intel Xeon), summing to 70 s.", "Our DFT code, r²SCAN+rVV10 relaxation (6 atoms, 210 k-points, 2 steps): 7 s on 16 vCPUs (Intel Xeon).", "Our DFT code, r²SCAN+rVV10 single point with band energies, 3 runs (6 atoms, 48 k-points): from 12 s (bands at 15 k-points) to 34 s (bands at 87 k-points) on 4 vCPUs (Intel Xeon), summing to 58 s.", "Together these used 14 vCPU-minutes."]}}